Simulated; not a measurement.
{"formula": "SbAs2Se6", "space_group": "C2/c", "property": "Mössbauer parameters", "of": {"nucleus": "121Sb"}, "method": {"name": "r²SCAN+rVV10", "program": "dft", "known_error": "In our tests its isomer shifts missed 16 measured ones by 0.5 mm/s on average, and its quadrupole couplings missed 83 measured ones of various elements, three of them Sb's, by 10% in the median."}, "notes": ["The parameters are for atoms at rest. Velocities are for the γ ray of 37.13 keV. The coupling is eQVzz, for the ground level's tabulated quadrupole moment Q of −543 mb (Stone, IAEA, INDC(NDS)-0833, 2021).", "The isomer shift is against InSb, from the density at the nucleus by a straight line that is fitted to the measured shifts of 16 sites. In our tests that line put InSb itself at +0.47 mm/s, and not at zero. How well it ranks similar crystals hasn't been tested.", "Spin–orbit coupling is left out, which can move the gradients at and beside Sb. In our tests it moved some heavy elements' by next to nothing, and Bi's in Bi₂Se₃ by over half."], "caution": "Some of these results are doubtful; see the notes after them.", "values": {"sites": {"Sb": {"isomer_shift_mm_per_s": -4.46, "quadrupole_coupling_mm_per_s": 0.58, "Vzz_1e21_V_per_m2": -1.33, "asymmetry": 0.47, "Vzz_axis": "along b"}}}, "structure": {"cell": {"a": 13.82, "b": 10.721, "c": 7.001, "beta": 118.49}, "sites": [["Sb", "4e", 0, 0.0921, 0.25], ["As", "8f", 0.2069, 0.4232, 0.3963], ["Se", "8f", 0.0698, 0.4274, 0.6009], ["Se", "8f", 0.1339, 0.1008, 0.7018], ["Se", "8f", 0.1504, 0.2315, 0.1964]], "relaxed_in": "r²SCAN+rVV10", "starting_structure": "a calculated one from the Alexandria database"}, "ground_state": {"method": "r²SCAN+rVV10", "program": "dft", "energy_above_hull_meV_per_atom": 111, "magnetic_order": "none"}, "notes_on_the_results": {"notes": ["At Sb, a coarser mesh of k-points changes the quadrupole coupling by 0.03 mm/s.", "By Löwdin's projections, Sb's valence shell holds 1.79 s and 2.54 p electrons, of which the p orbital along the axis of Vzz holds 0.87 electrons, and the two across it 0.83 each on average. These counts move charge from anions to cations, so they compare only between sites with like neighbours, and to about 0.03 electron. In our tests an imbalance of under 0.2 electron followed the gradient poorly. In a few test crystals an s electron was worth about −19 mm/s of shift, and a p electron +1."]}, "run_times": {"this_property": ["r²SCAN+rVV10 single point with electric field gradients, 2 runs (18 atoms): 25 s (196 k-points) and 40 s (441 k-points) on 16 vCPUs (AMD EPYC).", "r²SCAN+rVV10 single point (18 atoms, 196 k-points): 38 s on 16 vCPUs (AMD EPYC).", "Together these used 27 vCPU-minutes."]}}